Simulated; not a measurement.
{"formula": "Na2MnN2", "space_group": "Ibam", "property": "electric field gradients and quadrupole couplings", "method": {"name": "r²SCAN", "program": "dft", "known_error": "In our tests on 74 crystals, none a known magnet or with a U, 83 quadrupole couplings lay typically 10% from the measured ones, but small ones can be far off, and in four salts with nearly degenerate d orbitals Fe's Mössbauer splittings were mostly 1.6 to 3 times too large."}, "notes": ["The gradients are for atoms at rest. Vzz is the tensor's principal value of largest size. A coupling is the size of eQVzz/h, for the isotope's tabulated quadrupole moment Q (Stone, IAEA, INDC(NDS)-0833, 2021).", "The gradients are those of the magnetic state, whose order, uneven filling of the orbitals or slight distortion can give a site a gradient or an asymmetry that the structure's symmetry forbids. Where it makes a site's atoms differ, the largest is given. An NQR line leaves out the hyperfine field of that order, which would split it.", "The remaining notes are on the crystal's structure and ground state.", "r²SCAN can choose the wrong magnetic order, or give one to a crystal that really has none."], "caution": "The crystal's structure or ground state is in some doubt; see the notes after the results.", "values": {"sites": {"Na": {"Vzz_1e21_V_per_m2": 1.85, "asymmetry": 0.64, "Vzz_axis": "along c", "isotope": "23Na", "quadrupole_coupling_size_MHz": 4.65, "highest_NQR_line_MHz": 2.48}, "Mn": {"Vzz_1e21_V_per_m2": -1.59, "asymmetry": 0.62, "isotope": "55Mn", "quadrupole_coupling_size_MHz": 12.7, "highest_NQR_line_MHz": 3.57}, "N": {"Vzz_1e21_V_per_m2": 1.87, "asymmetry": 0.77, "isotope": "14N", "quadrupole_coupling_size_MHz": 0.924, "highest_NQR_line_MHz": 0.871}}}, "structure": {"cell": {"a": 5.477, "b": 9.533, "c": 4.973}, "sites": [["Na", "8j", 0.1201, 0.3431, 0], ["Mn", "4a", 0, 0, 0.25], ["N", "8j", 0.1819, 0.096, 0]], "relaxed_in": "r²SCAN", "starting_structure": "a calculated one from the Alexandria database"}, "ground_state": {"method": "r²SCAN", "program": "dft", "energy_above_hull_meV_per_atom": 0, "magnetic_order": "antiferromagnetic"}, "notes_on_the_results": {"notes": ["The remaining notes are on the crystal's structure and ground state.", "Without a U, the gap in r²SCAN of a compound with moments on an open d shell can be several times too narrow."]}, "run_times": {"this_property": ["r²SCAN single point with electric field gradients (20 atoms, 192 k-points, spin-polarised): 63 s on 16 vCPUs (Intel Xeon)."]}}